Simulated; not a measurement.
{"formula": "Ba2CuUO6", "space_group": "I4/m", "property": "relaxed structure and formation energy", "method": {"name": "r²SCAN", "program": "dft", "known_error": "On compounds of Pa to Cm in our tests, with or without rVV10, it missed over 50 measured formation enthalpies by 0.07 to 0.08 eV per atom and 147 volumes by 2.2% on average."}, "notes": ["A learned potential took the relaxation's first steps, and DFT finished it. No distortion of lower symmetry was looked for, except any that an order of spins or orbitals brings, so the crystal may be unstable against one.", "The values with spin–orbit coupling rest on a further run, with no atom moved and the spins started along c. All the others leave it out. With Pa to Cm we haven't tested the coupling's effect on the formation energy against measurement, and it can differ much between functionals and between programs.", "The hull is built from a list of measured and predicted phases of these elements, in the same method. Most of those were relaxed by a learned potential and then loosely by DFT, which in a few left the potential's cell as it was.", "In our tests the cohesive energies of 22 transition metals missed by 0.4 eV per atom on average, and a compound carries its elements' errors in proportion.", "In our tests the cohesive energies of Th to Cm missed by up to 1 eV per atom.", "A label such as O1 counts that element's sites, in the structure's order.", "The formation energy is relative to bcc Ba, fcc Cu, α-U and O₂ molecules.", "Uranium has no stable isotope, so this crystal is radioactive.", "Its gap is called direct or indirect in the zone of the magnetic cell, which is twice as large as the crystal's primitive cell and folds its bands.", "With spin–orbit coupling a gap in r²SCAN is usually too narrow, so it needn't be nearer the real one than the gap without.", "r²SCAN can choose the wrong magnetic order, or give one to a crystal that really has none."], "caution": "Some of these results are doubtful; see the notes after them.", "values": {"formation_energy_eV_per_atom": -2.832, "energy_above_hull_meV_per_atom": 21, "cohesive_energy_eV_per_atom": 5.88, "band_gap_eV": 1.28, "gap_is_direct": false, "least_direct_gap_eV": 1.33, "density_g_per_cm3": 7.51, "volume_Å3_per_atom": 14.87, "magnetic_order": "antiferromagnetic", "kind_of_order_is_decided_in_this_method": true, "net_moment_μB_per_formula_unit": 0.0, "formation_energy_with_spin_orbit_eV_per_atom": -2.86, "band_gap_with_spin_orbit_eV": 1.16, "dimensions_of_bonding": 3, "is_polar": false, "nearest_neighbours_Å": {"Cu–O": 1.98, "U–O": 2.03, "Ba–O": 2.88}, "neighbours": {"Ba": "12 O (4 at 2.88, 4 at 2.92 and 4 at 3.15 Å) [BaO₁₂ cuboctahedron]", "Cu": "6 O (4 at 1.98 and 2 at 2.47 Å) [CuO₆ octahedron, uneven bonds]", "U": "6 O (2 at 2.03 and 4 at 2.11 Å) [UO₆ octahedron]", "O1": "1 U at 2.03 Å, 1 Cu at 2.47 Å and 4 Ba at 2.88 Å", "O2": "1 Cu at 1.98 Å, 1 U at 2.11 Å and 4 Ba (2 at 2.92 and 2 at 3.15 Å)"}, "shortest_distances_of_other_pairs_Å": {"Ba–Cu": 3.65, "Ba–U": 3.65}, "lowest_mixture_of_other_formulas": [{"formula": "Ba2UO5", "space_group": "C2/c", "share_of_atoms": 0.8, "formation_energy_eV_per_atom": -3.374, "structure_is_from": "Alexandria"}, {"formula": "CuO", "space_group": "C2/c", "share_of_atoms": 0.2, "formation_energy_eV_per_atom": -0.771, "structure_is_from": "the Materials Project"}], "energy_above_that_mixture_meV_per_atom": 21}, "structure": {"cell": {"a": 5.753, "c": 8.983}, "sites": [["Ba", "4d", 0, 0.5, 0.25], ["Cu", "2a", 0, 0, 0], ["U", "2b", 0, 0, 0.5], ["O", "4e", 0, 0, 0.2745], ["O", "8h", 0.221, 0.2632, 0]], "relaxed_in": "r²SCAN", "before_relaxation": {"source": "a calculated one from the Materials Project", "space_group": "I4/m", "cell": {"a": 5.826, "c": 9.027}, "sites": [["Ba", "4d", 0, 0.5, 0.25], ["Cu", "2a", 0, 0, 0], ["U", "2b", 0, 0, 0.5], ["O", "4e", 0, 0, 0.2741], ["O", "8h", 0.226, 0.2629, 0]]}}, "notes_on_the_results": {"notes": ["Through its 12 O, Ba shares faces with 6 Ba, 4 Cu and 4 U, and corners with 12 Ba. Through its 6 O, Cu shares faces with 8 Ba, and corners with 6 U. Through its 6 O, U shares faces with 8 Ba, and corners with 6 Cu.", "Another structure of this formula, one from the Materials Project in space group I4/mmm, lies 1 meV per atom above the crystal, which counts as a tie, and has nearly the same volume.", "The relaxed crystal is itself among the listed phases, one from the Materials Project, and the Materials Project or the COD lists a sample in its space group.", "Without a U, the gap in r²SCAN of a compound with moments on an open d shell can be several times too narrow."]}, "run_times": {"relaxation_and_ground_state": ["r²SCAN single point, 6 runs: from 6 s (10 atoms, 4×4×4 k-mesh, light settings) to 34 s (20 atoms, 32 k-points, spin-polarised, light settings) on 4 vCPUs (AMD EPYC), summing to 1.9 min.", "r²SCAN single point, 3 runs (spin-polarised): from 14 s (20 atoms, 32 k-points, light settings) to 48 s (20 atoms, 216 k-points) on 16 vCPUs (AMD EPYC), summing to 77 s.", "r²SCAN relaxation (10 atoms, 4×4×4 k-mesh, spin-polarised, 7 steps): 61 s on 4 vCPUs (AMD EPYC).", "r²SCAN single point with band energies, 4 runs (20 atoms, spin-polarised): from 18 s (30 k-points, bands at 11 k-points) to 74 s (216 k-points, bands at 48 k-points) on 16 vCPUs (AMD EPYC), summing to 3.6 min.", "r²SCAN+SOC single point with band energies, 2 runs (20 atoms, 30 k-points): 1.7 min (bands at 11 k-points) and 8.2 min (with a search for the band edges over many further k-points) on 16 vCPUs (AMD EPYC).", "Together these used 4.2 vCPU-hours."]}}